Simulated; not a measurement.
{"formula": "Rb4KH5", "space_group": "Immm", "property": "orbital make-up of the electronic states", "method": {"name": "r²SCAN+rVV10, with Löwdin's projections of the states", "program": "our DFT code", "known_error": "In our tests on 61 crystals, our DFT code and VASP agreed within 0.05 eV on a centre and 1 point on a share nine times in ten, but another choice of orbitals often changes a share by 10 to 60% of itself, and typically moves a centre by 0.1 eV, or by 0.3 for an early metal's d and 0.7 for a metal's p."}, "notes": ["Our DFT code projects the states on free atoms' orbitals, made orthogonal by Löwdin's method, and our own script averages over energy, so counts and shares are approximate.", "A shell's centre is the mean energy of the middle 80% of its filled states, over all its element's atoms, and its marks are the means around their 10% and 90% points. Its count includes its share of the bonds, so a formally empty shell has one too.", "Energies are from the valence-band top, and states are counted down to −12 eV, or −17 for Rb 4p and K 3p. A shell may have gaps between its marks, so its centre is a mean and needn't be a level. Weight in a distant band can pull a mark far out, and the centre too.", "The shares of the highest filled and the lowest empty state are means over any states that are degenerate with them. Those within 0.3 eV can differ, since a flatter band nearby can outweigh that state.", "These states are calculated without spin–orbit coupling, which would split Rb 4p.", "The remaining notes are on the crystal's structure and ground state.", "The gap in r²SCAN+rVV10 is typically 20 to 30% too narrow, by our tests."], "caution": "Some of these results are doubtful; see the notes after them.", "structure": {"cell": {"a": 4.151, "b": 5.893, "c": 20.83}, "sites": [["Rb", "4i", 0, 0, 0.1979], ["Rb", "4i", 0, 0, 0.4013], ["K", "2a", 0, 0, 0], ["H", "2d", 0.5, 0, 0.5], ["H", "4j", 0.5, 0, 0.0941], ["H", "4j", 0.5, 0, 0.2989]], "relaxed_in": "r²SCAN+rVV10", "starting_structure": "a calculated one from the Alexandria database"}, "values": {"filled_shells": {"Rb 4p": {"electrons_per_atom": 6.0, "centre_eV": -10.45, "lower_mark_eV": -10.7, "upper_mark_eV": -10.3}, "K 3p": {"electrons_per_atom": 6.0, "centre_eV": -13.19, "lower_mark_eV": -13.2, "upper_mark_eV": -13.1}, "H 1s": {"electrons_per_atom": 1.6, "centre_eV": -0.48, "lower_mark_eV": -1.0, "upper_mark_eV": -0.2}}, "shares_within_0.3_eV_of_the_valence_band_top_percent": {"H 1s": 90, "the rest": 10}, "shares_within_0.3_eV_of_the_conduction_band_bottom_percent": {"H 1s": 3, "the rest": 97}, "shares_of_the_highest_filled_state_percent": {"H 1s": 94, "the rest": 6}, "shares_of_the_lowest_empty_state_percent": {"the rest": 100}}, "ground_state": {"method": "r²SCAN+rVV10", "program": "our DFT code", "energy_above_hull_meV_per_atom": 3, "magnetic_order": "none"}, "notes_on_the_results": {"notes": ["The highest energy at which Rb 4p holds most of the states is −10.22 eV, and the next band begins 8.30 eV above that. The highest energy at which K 3p holds most of the states is −13.07 eV, and the next band begins 2.25 eV above that.", "The rest of the states lies in shells that aren't named, such as most elements' outer s, or in no orbital, as between the atoms. At the conduction-band bottom it is so large that the named shells are a poor description. Most metals' empty p shells aren't projected on, so their neighbours' counts and shares take in part of that weight."]}, "run_times": {"this_property": ["Our DFT code, r²SCAN+rVV10 single point with density of states (10 atoms, 6×6×6 k-mesh, 14×14×14 k-mesh for the density of states): 36 s on 16 vCPUs (Intel Xeon)."]}}